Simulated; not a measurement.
{"formula": "B6O", "space_group": "R-3m", "property": "relaxed structure and ground state", "method": {"name": "vdW-DF-cx", "program": "VASP 6.6.1", "in_general": "The crystal is relaxed with density functional theory in VASP, a plane-wave PAW code, using vdW-DF-cx, a nonlocal van der Waals functional, with spin. DFT starts from a learned potential's guess (PET-MAD or PET-OMat) where that lies near the starting structure, and from the starting structure too where the guess goes far. A few collinear magnetic orders are tried wherever a moment survives, and the relaxation keeps the starting symmetry unless such an order lowers it. All this is at 0 K, for perfectly ordered crystals, without zero-point energy, spin–orbit coupling or a Hubbard U. VASP gives the energies, forces and stresses, and our own optimiser moves the atoms and the cell, with the stress corrected for the finite cutoff."}, "values": {"volume_Å3_per_atom": 7.37, "density_g_per_cm3": 2.6, "formation_energy_eV_per_atom": -0.721, "band_gap_eV": 1.9, "least_direct_gap_eV": 1.9, "magnetic_order": "none"}, "structure": {"cell": {"a": 5.39, "c": 12.306}, "sites": [["B", "18h", 0.1106, 0.8894, 0.3873], ["B", "18h", 0.1579, 0.8421, 0.1403], ["O", "6c", 0, 0, 0.1209]], "relaxed_in": "vdW-DF-cx", "starting_structure": "a measured one from the Crystallography Open Database", "before_relaxation": {"space_group": "R-3m", "cell": {"a": 5.374, "c": 12.331}, "sites": [["B", "18h", 0.1123, 0.8877, 0.3877], ["B", "18h", 0.152, 0.848, 0.138], ["O", "6c", 0, 0, 0.125]]}}, "measured": ["Measured at an unlisted temperature: a = 5.374 Å and c = 12.331 Å (AIP Conference Proceedings 231, 201, 1991; COD 1540089). The relaxed volume is 0.4% larger. In the measured cell, the relaxed fractional coordinates put every atom within 0.07 Å of its measured place."], "notes_on_the_results": {"notes": ["Relaxed B₆O: space group R-3m, 14 atoms in the primitive cell, 7.37 Å³ per atom, 2.60 g/cm³", "Neighbours: B1 has 6 B at 1.69 to 1.82 Å. B2 has 1 O at 1.49 Å and 5 B (2 at 1.76, 2 at 1.78 and 1 at 1.82 Å). O has 3 B at 1.49 Å.", "Formation energy: −0.721 eV per atom, from α-rhombohedral B (space group R-3m) and O₂ molecules.", "Magnetism: no moments survive from a start with parallel spins.", "Band gap (vdW-DF-cx): 1.90 eV, direct, at the zone-boundary point k = (0, 0, 1.5). Here k is in the reciprocal axes of the conventional cell."]}, "run_times": {"this_calculation": ["VASP, vdW-DF-cx single point, 2 runs (14 atoms): 35 s (4×4×4 k-mesh, spin-polarised, light settings) and 38 s (6×6×6 k-mesh) on 16 vCPUs.", "The learned potential PET-OMat, finite-difference Hessian to precondition DFT's relaxation (14 atoms): 9 s on 4 vCPUs (Intel Xeon).", "VASP, vdW-DF-cx relaxation (14 atoms, 4×4×4 k-mesh, 3 steps): 47 s on 16 vCPUs (Intel Xeon).", "VASP, vdW-DF-cx single point with band energies (14 atoms, 108 k-points, bands at 68 k-points): 47 s on 16 vCPUs (AMD EPYC).", "Together these used 45 vCPU-minutes."]}}